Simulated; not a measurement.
{"formula": "Tl3Cd2NiF9", "space_group": "P-3m1", "property": "refractive index and optical absorption", "method": {"name": "r²SCAN+U by independent particles, moved to HSE06's gap, without excitons, local fields, phonons or spin–orbit coupling", "program": "dft", "known_error": "We have no test on magnets, and in our tests on 54 other crystals with direct gaps over 1.2 eV, it missed the refractive index measured below the gap by 3% on average."}, "notes": ["In a magnet one shift for all transitions is crude, and those within an ion's own shell, which colour many such crystals, are missing. If p, d or f levels of Tl form a band edge, spin–orbit coupling mixes them, which can brighten a weak or forbidden transition, though not one that parity forbids.", "Spin–orbit coupling, which is left out, narrows the band gap by an estimated 0.15 eV, and may move the onsets by as much.", "The onsets share the error of HSE06's gap. In our tests on 44 magnetic insulators of 3d metals, HSE06 missed the measured gap, mostly an edge of absorption, by 0.7 eV on average, and was usually too wide.", "The remaining notes are on the crystal's structure and ground state.", "In our tests on five chlorides and bromides, the gap in r²SCAN with a U was up to 1.5 eV too narrow. We have tested no fluoride, whose gap may be several eV too narrow.", "With spin–orbit coupling a gap in r²SCAN+U is usually too narrow, so it needn't be nearer the real one than the gap without.", "r²SCAN+U can choose the wrong magnetic order, or give one to a crystal that really has none."], "caution": "The crystal's structure or ground state is in some doubt; see the notes after the results.", "structure": {"cell": {"a": 6.066, "c": 7.445}, "sites": [["Tl", "1a", 0, 0, 0], ["Tl", "2d", "1/3", "2/3", 0.3324], ["Cd", "2d", "1/3", "2/3", 0.8195], ["Ni", "1b", 0, 0, 0.5], ["F", "3e", 0.5, 0, 0], ["F", "6i", 0.1572, 0.8428, 0.6549]], "relaxed_in": "r²SCAN+U (U = 2.4 eV on Ni)", "starting_structure": "a calculated one from the Alexandria database"}, "values": {"refractive_index_at_long_wavelengths": 1.79, "electronic_permittivity": 3.2, "refractive_index_at_589_nm": 1.82, "birefringence_at_long_wavelengths": 0.001, "birefringence_at_589_nm": 0.001, "abbe_number": 33, "onset_of_direct_absorption_at_1_per_μm_eV": 5.14, "onset_above_band_gap_eV": 0.26, "onset_of_direct_absorption_at_10_per_μm_eV": 5.28, "direct_absorption_at_589_nm_per_μm": 0, "efficiency_of_an_ideal_solar_cell_0.5_μm_thick_by_direct_absorption_percent": 0.0}, "ground_state": {"method": "r²SCAN+U", "program": "dft", "energy_above_hull_meV_per_atom": 0, "magnetic_order": "antiferromagnetic"}, "notes_on_the_results": {"notes": ["Every transition is moved up by 0.78 eV, which makes the least direct gap 4.88 eV, as in HSE06. That is also its band gap.", "The transition across r²SCAN+U's least direct gap is forbidden or nearly so: its Kane energy 2|p|²/m is under 0.01 eV. The first transition at that point whose mean Kane energy is 1 eV or more lies 0.31 eV higher.", "The polarisations' onsets lie close together: their spread, from where one reaches 1 per μm to where all do, is 0.01 eV.", "Up to 12 eV, the mean ε₂, smoothed by 0.1 eV, has peaks of 4.0 at 7.0 eV and 3.9 at 8.8 eV.", "The remaining notes are on the crystal's structure and ground state.", "The ground state's band edges weren't searched for again with spin–orbit coupling, so its gap with that may be too wide."]}, "run_times": {"this_property": ["HSE06 single point with band energies (30 atoms, 12 k-points, bands at 5 k-points, spin-polarised): 2.3 min on 16 vCPUs (Intel Xeon).", "r²SCAN+U single point with independent-particle optics (30 atoms, 72 k-points, 268 bands, k·p interpolation between the k-points, spin-polarised): 5.3 min on 16 vCPUs (Intel Xeon).", "r²SCAN+U single point with independent-particle optics (30 atoms, 72 k-points, 1 k-point for the optics, 65 empty bands, spin-polarised): 46 s on 16 vCPUs (Intel Xeon).", "Together these used 2.2 vCPU-hours."]}}